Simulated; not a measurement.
{"formula": "Fe2PSe3", "space_group": "Pm", "property": "relaxed structure and formation energy", "method": {"name": "r²SCAN", "program": "dft", "known_error": "On magnetic metals in our tests, it missed measured formation enthalpies by 0.08 eV per atom and volumes by 2% on average. Its competing phases and elements may have used any of our builds. Put on one zero, their energies agreed within 0.13 meV per atom in nine of ten, but about one magnetic run in fifty ended in another state."}, "notes": ["A learned potential took the relaxation's first steps, and DFT finished it. No distortion of lower symmetry was looked for, except any that an order of spins or orbitals brings, so the crystal may be unstable against one.", "The hull is built from a list of measured and predicted phases of these elements, in the same method. Most of those were relaxed by a learned potential and then loosely by DFT, which in a few left the potential's cell as it was.", "In our tests the cohesive energies of 22 transition metals missed by 0.4 eV per atom on average, and a compound carries its elements' errors in proportion.", "The states at the Fermi level are averaged over about 0.1 eV.", "A label such as Fe1 counts that element's sites, in the structure's order.", "Our list of phases has no other structure of this formula, so none was compared.", "Without a U, r²SCAN can turn an insulating sulfide or selenide with moments into a metal, as r²SCAN did GaV₄S₈ in our tests, though most such metals had no gap in HSE06 either.", "r²SCAN can give a metal moments that are too large, or that the real one lacks, and can choose the wrong order."], "values": {"formation_energy_eV_per_atom": -0.288, "energy_above_hull_meV_per_atom": 76, "cohesive_energy_eV_per_atom": 3.67, "band_gap_eV": 0.0, "states_at_fermi_level_per_eV_per_atom": 0.08, "unenhanced_sommerfeld_coefficient_mJ_per_K2_per_mol_of_atoms": 0.2, "density_g_per_cm3": 6.64, "volume_Å3_per_atom": 15.81, "magnetic_order": "antiferromagnetic", "kind_of_order_is_decided_in_this_method": true, "net_moment_μB_per_formula_unit": 0.0, "dimensions_of_bonding": 3, "is_polar": true, "nearest_neighbours_Å": {"Fe–P": 2.23, "Fe–Se": 2.33, "P–Se": 2.38}, "neighbours": {"Fe1": "1 P at 2.23 Å and 5 Se (2 at 2.33, 2 at 2.35 and 1 at 2.39 Å) [FePSe₅ octahedron, angles 85 to 96°]", "Fe2": "2 P at 2.34 Å and 4 Se (1 at 2.34, 1 at 2.35 and 2 at 2.44 Å) [FeP₂Se₄ octahedron, angles 87 to 96°]", "P": "3 Fe (1 at 2.23 and 2 at 2.34 Å) and 1 Se at 2.38 Å", "Se1": "1 P at 2.38 Å and 3 Fe (1 at 2.39 and 2 at 2.44 Å)", "Se2": "3 Fe at 2.35 Å and 1 Se at 2.50 Å", "Se3": "3 Fe (2 at 2.33 and 1 at 2.34 Å) and 1 Se at 2.50 Å"}, "shortest_distances_of_other_pairs_Å": {"Fe–Fe": 3.46}, "lowest_mixture_of_other_formulas": [{"formula": "Fe4Se5", "space_group": "P4/n", "share_of_atoms": 0.545, "formation_energy_eV_per_atom": -0.429, "structure_is_from": "our own calculations"}, {"formula": "FePSe3", "space_group": "P-1", "share_of_atoms": 0.328, "formation_energy_eV_per_atom": -0.261}, {"formula": "FeP4", "space_group": "C2/c", "share_of_atoms": 0.126, "formation_energy_eV_per_atom": -0.353, "structure_is_from": "the Materials Project"}], "energy_above_that_mixture_meV_per_atom": 76}, "structure": {"cell": {"a": 4.784, "b": 3.458, "c": 5.733, "beta": 90.04}, "sites": [["Fe", "1a", 0, 0, 0], ["Fe", "1b", 0.4824, 0.5, 0.486], ["P", "1a", 0.1946, 0, 0.3544], ["Se", "1a", 0.8071, 0, 0.615], ["Se", "1b", 0.2875, 0.5, 0.8626], ["Se", "1b", 0.7074, 0.5, 0.1233]], "relaxed_in": "r²SCAN", "before_relaxation": {"source": "a calculated one from the Open Quantum Materials Database", "space_group": "Pm", "cell": {"a": 4.83, "b": 3.395, "c": 5.726, "beta": 90.06}, "sites": [["Fe", "1a", 0, 0, 0], ["Fe", "1b", 0.4828, 0.5, 0.4864], ["P", "1a", 0.1992, 0, 0.3528], ["Se", "1a", 0.8068, 0, 0.6175], ["Se", "1b", 0.287, 0.5, 0.8582], ["Se", "1b", 0.7079, 0.5, 0.1284]]}}, "notes_on_the_results": {"notes": ["Through its 5 Se, Fe1 shares edges with 2 Fe, and corners with 6 Fe (Fe–Se–Fe 122 to 123°). Through its 4 Se, Fe2 shares corners with 8 Fe (Fe–Se–Fe 90 to 123°). That count leaves out P.", "The formation energy is relative to ferromagnetic bcc Fe, black P (measured enthalpies usually start from red P or else from white P, which lies higher) and trigonal Se.", "It has no gap, as the valence and conduction bands overlap, by at least 0.31 eV."]}, "run_times": {"relaxation_and_ground_state": ["The learned potential PET-OMat, first guess at the structure, which DFT may not use (6 atoms): 8 s on 4 vCPUs (AMD EPYC).", "r²SCAN single point, 11 runs (6 atoms): from 9 s (90 k-points, spin-polarised) to 39 s (400 k-points, spin-polarised, light settings) on 4 vCPUs (AMD EPYC), summing to 4.9 min.", "r²SCAN single point, 17 runs (spin-polarised): from 11 s (12 atoms, 224 k-points, light settings) to 54 s (24 atoms, 120 k-points, light settings) on 16 vCPUs, summing to 6.9 min.", "r²SCAN relaxation, 4 runs (spin-polarised): from 26 s (6 atoms, 400 k-points, 7 steps) to 52 s (12 atoms, 462 k-points, 5 steps) on 16 vCPUs, summing to 2.4 min.", "r²SCAN single point with band energies, 3 runs (12 atoms, 462 k-points, spin-polarised): from 29 s (bands at 25 k-points) to 75 s (bands at 316 k-points) on 16 vCPUs (AMD EPYC), summing to 2.2 min.", "Together these used 3.4 vCPU-hours."]}}